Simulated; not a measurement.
{"formula": "Ba2InSbSe5", "space_group": "Cmc2_1", "property": "point defect", "of": {"defect": "F on Se's site", "site": ["Se", "4a", 0, 0.2836, 0.0252]}, "method": {"name": "r²SCAN+rVV10 supercell at one k-point, searched from several starting structures in PBEsol, corrected for its size, and set against HSE06's band edges", "program": "VASP 6.6.1, with our DFT code for the band edges and the permittivity, and pydefect 0.10.1 for the correction"}, "notes": ["F₂ is taken as no richer than at 1000 K and 1 bar, and all else is at 0 K.", "The remaining notes are on the crystal's structure and ground state.", "Without spin–orbit coupling, a narrow gap in r²SCAN+rVV10 of a compound of Sb, Te, Hg or Tl can be too wide as well as too narrow."], "caution": "Some of these results are doubtful; see the notes after them.", "structure": {"cell": {"a": 4.304, "b": 19.022, "c": 13.157}, "sites": [["Ba", "4a", 0, 0.1134, 0], ["Ba", "4a", 0, 0.1297, 0.3788], ["In", "4a", 0, 0.4393, 0.2418], ["Sb", "4a", 0, 0.218, 0.6658], ["Se", "4a", 0, 0.0439, 0.6306], ["Se", "4a", 0, 0.2836, 0.0252], ["Se", "4a", 0, 0.3104, 0.3213], ["Se", "4a", 0, 0.3545, 0.687], ["Se", "4a", 0, 0.4963, 0.9121]], "relaxed_in": "r²SCAN+rVV10", "starting_structure": "a measured one from the Crystallography Open Database"}, "values": {"host_band_gap_eV": 1.48, "stable_charges": [1, 0, -1], "transition_levels": [{"charges": "+1/0", "above_valence_band_eV": 1.24, "below_conduction_band_eV": 0.24, "kind": "electron localised at the defect"}, {"charges": "0/-1", "above_valence_band_eV": 1.26, "below_conduction_band_eV": 0.21}], "formation_energy_with_fermi_level_at_valence_band_top_eV": {"+1": 0.09, "0": 1.33, "-1": 2.59}, "formation_energy_with_fermi_level_in_mid_gap_eV": 0.83, "growth_for_these_energies": {"favours_the_defect": "most", "chemical_potentials_from_elements_at_0_K_eV": {"F": -4.21, "Se": -0.6}, "in_equilibrium_with": ["elemental Sb", "solid Ba₂In₂Se₅ from the Materials Project", "solid Ba₇In₂Se₆F₈ from the Materials Project", "solid BaSbSe₂F from the Materials Project"]}, "unpaired_electrons": {"+1": 0, "0": 1, "-1": 0}, "capture_of_a_carrier": {"charge_before": 0, "captures": "hole", "zero_phonon_line_eV": 1.24, "relaxation_energy_eV": 0.93, "mean_phonon_energy_meV": 14, "huang_rhys_factor": 65.8, "classical_barrier_to_nonradiative_capture_eV": 0.03, "emission_peak_if_radiative_eV": null, "emission_width_at_300_K_eV": null}}, "ground_state": {"method": "r²SCAN+rVV10", "program": "our DFT code", "energy_above_hull_meV_per_atom": 0, "magnetic_order": "none"}, "notes_on_the_results": {"notes": ["By its imaginary polar vibration the perfect crystal would distort at 0 K, and these numbers are for the undistorted form.", "Charges from +1 to −1 were calculated, in a supercell of 54 atoms whose images lie 11.5 Å apart. There, at one mean-value k-point, away from Γ, VASP relaxed 13 defect structures with PBEsol, and then, with r²SCAN+rVV10, the best at each charge that the defect held. A relaxation stops, often at its first step in the second functional, once it is predicted to gain under 4 meV more in the first or 8 meV in the second, and that gain is counted. One that runs out of steps may have up to 50 meV left. The size correction (after Kumagai and Oba) uses a static permittivity taken as 15 to over 200 by axis. In our DFT code's perturbation theory with r²SCAN a polar vibration is imaginary, at 38i cm⁻¹, so the crystal has no static permittivity of its own, and that vibration is taken as real and very soft. Of three sites it is on the one that is lowest at a charge of +1, by 0.28 and 0.89 eV in PBEsol. Its other charges were started only there, and on another site its levels may differ. Of the five sites that Se has, only three were calculated.", "Aligned by the mean electrostatic potential, HSE06's valence-band top lies 0.19 eV below r²SCAN+rVV10's, and its conduction-band bottom 0.18 eV above r²SCAN+rVV10's, whose gap is 1.10 eV with the supercell's settings. These values leave out spin–orbit coupling, which narrows the ground state's gap by 0.03 eV. Unless it is said below, a deep level stays put while those edges move, so its depth changes by that edge's shift.", "At the level (+1/0) the electron is localised on and around one Sb (one with 4 Se neighbours). Its energy is taken from the orbital that it fills, in the distorted cell with that orbital empty, since r²SCAN would spread it out, and moves with the conduction-band bottom from r²SCAN to HSE06.", "At a charge of +1, it has 3 Ba at 2.68 to 2.90 Å, where Se had 2 Sb at 2.84 Å and 3 Ba at 3.25 to 3.33 Å (of which 2 Sb are now 3.42 Å away), and lies 0.8 Å off the site. At a charge of −1, it has 3 Ba at 2.55 to 2.93 Å, where Se had 2 Sb at 2.84 Å and 3 Ba at 3.25 to 3.33 Å (of which 2 Sb are now 3.63 to 3.68 Å away), and lies 1.2 Å off the site. At a charge of 0 the defect has the localised electron. 42% of its orbital is on one Sb, with 30% in all on two Se nearby. The Sb's 4 bonds to Se, of 2.58 to 2.95 Å, change by between −0.11 and +0.51 Å.", "At a charge of 0 the defect can capture a hole from the valence-band top, which frees 1.24 eV. The atoms then move, by 6.1 amu^½ Å in mass-weighted distance, and give 0.93 eV to phonons, so the emission peaks at 0.31 eV. Of that relaxation, 0.21 eV is the correction for the cell's size, mostly for the ions' polarisation beyond it. The motion and its forces are only those within the cell. By the forces that set off that motion, the phonons' mean energy is 14 meV, and so the Huang–Rhys factor is 66. That makes the band 0.27 eV wide at half its height in the cold, and 0.52 eV at 300 K. The two states' parabolas cross 0.03 eV up, which is the classical barrier to capture without light. Any error in HSE06's gap passes into these energies. Stiff modes rule the phonons' mean energy, so the Huang–Rhys factor is a lower bound. By these energies so much of what the capture frees goes to phonons that it would hardly give light, so its peak and width are only for information. In our tests in GaN, this method's emission peaks were 0.15 to 0.9 eV too low.", "The charge 0 is stable by only 0.01 eV, which is within this method's error, so it may not be stable at all. Only the nearest neighbours are listed, so longer bonds may be left out."], "on_the_method": {"known_error": "Twenty donors' levels were 0.15 eV from measured ones on average, but the seven deeper than 0.1 eV were 0.4 off and the worst 1.4; formation energies were 0.5 eV off for Schottky and Frenkel pairs, nearly all in halides, and a like calculation of neutral oxygen vacancies was 0.8 eV off."}}, "run_times": {"this_property": ["Our DFT code, r²SCAN single point, 2 runs (18 atoms): 50 s (20 k-points) and 2.4 min (80 k-points) on 4 vCPUs (Intel Xeon).", "Our DFT code, r²SCAN single point with band energies, 2 runs (18 atoms, 20 k-points): 12 s (bands at 21 k-points) and 18 s (bands at 49 k-points) on 16 vCPUs (AMD EPYC).", "Our DFT code, r²SCAN single point with band energies (18 atoms, 20 k-points, bands at 17 k-points): 2.0 min on 4 vCPUs (Intel Xeon).", "Our DFT code, HSE06 single point with band energies (18 atoms, 40 k-points, bands at 2 k-points): 6.8 min on 32 vCPUs (AMD EPYC).", "Our DFT code, r²SCAN single point with band energies (18 atoms, 60 k-points, bands at 4 k-points): 43 s on 4 vCPUs (AMD EPYC).", "Our DFT code, r²SCAN DFPT Γ-point phonons, permittivity and Born charges with their ground state (18 atoms, 40 k-points, further k-points of its own for the field's response): 3.2 min on 16 vCPUs (AMD EPYC).", "Our DFT code, r²SCAN DFPT Γ-point phonons with their ground state (18 atoms, 120 k-points): 3.2 min on 16 vCPUs (AMD EPYC).", "pydefect, finite-size charge corrections, 17 runs: 2 to 5 s each on 4 vCPUs (Intel Xeon), summing to 58 s.", "Its runs, timed or not, include those on the perfect crystal, and any on an element, but not those behind its hull of competing phases."]}}